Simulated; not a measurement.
{"formula": "Cs3CaNp3S8", "space_group": "R-3m", "property": "orbital make-up of the electronic states", "method": {"name": "r²SCAN+rVV10, with Löwdin's projections of the states", "program": "our DFT code", "known_error": "In our tests on 61 crystals, our DFT code and VASP agreed within 0.05 eV on a centre and 1 point on a share nine times in ten, but another choice of orbitals often changes a share by 10 to 60% of itself, and typically moves a centre by 0.1 eV, or by 0.3 for an early metal's d and 0.7 for a metal's p."}, "notes": ["Our DFT code projects the states on free atoms' orbitals, made orthogonal by Löwdin's method, and our own script averages over energy, so counts and shares are approximate.", "A shell's centre is the mean energy of the middle 80% of its filled states, over all its element's atoms, and its marks are the means around their 10% and 90% points. Its count includes its share of the bonds, so a formally empty shell has one too.", "Energies are from the Fermi level, and states are counted down to −12 eV, or −17 for Cs 5p, Np 6d and S 3p. A shell may have gaps between its marks, so its centre is a mean and needn't be a level. Weight in a distant band can pull a mark far out, and the centre too.", "In reality the 5f states of Np are much changed by spin–orbit coupling and by correlation, which are left out, so their figures are only a rough guide.", "Densities of states are of both spins, and are converged to about 5%, except beside narrow peaks and in dips. Those at the Fermi level are averaged over about 0.1 eV, so beside a steep edge they take in its tail.", "The empty d shell of Cs isn't projected on, though those of Ca, Sr and Ba are. So the other atoms' figures take in part of that weight, and can read up to about a fifth higher than they would beside one of those three.", "The rest of the states lies in shells that aren't named, such as most elements' outer s, or in no orbital, as between the atoms. Most metals' empty p shells aren't projected on, so their neighbours' counts and shares take in part of that weight.", "The empty d shell of Ca is projected on for the shares, and not for the counts.", "The d shells of Ca and Np are wide enough to take in part of the neighbours' states, so their weight in the filled states and at the Fermi level can be too high.", "These states are calculated without spin–orbit coupling, which would split Cs 5p.", "The remaining notes are on the crystal's structure and ground state.", "A partly filled 5f shell has several states in r²SCAN, and a calculation can end in one that is up to 0.1 eV per atom above the lowest, with another gap and another ranking of the magnetic orders.", "The ground state's moments on neptunium are the spins alone, without the orbital moments that spin–orbit coupling brings. The real moments on neptunium, and their order, may be quite different, or they may vanish.", "The ground state's two gaps alone don't show whether spin–orbit coupling has inverted the bands.", "r²SCAN+rVV10 can give a metal moments that are too large, or that the real one lacks, and can choose the wrong order."], "caution": "The crystal's structure or ground state is in some doubt; see the notes after the results.", "structure": {"cell": {"a": 8.162, "c": 24.197}, "sites": [["Cs", "9d", 0.5, 0, 0.5], ["Ca", "3a", 0, 0, 0], ["Np", "9e", 0.5, 0, 0], ["S", "6c", 0, 0, 0.2723], ["S", "18h", 0.1605, 0.8395, 0.6069]], "relaxed_in": "r²SCAN+rVV10", "starting_structure": "a calculated one from the Alexandria database"}, "values": {"filled_shells": {"Cs 5p": {"electrons_per_atom": 6.0, "centre_eV": -9.3, "lower_mark_eV": -9.8, "upper_mark_eV": -9.0}, "Np 6d": {"electrons_per_atom": 2.2, "centre_eV": null, "lower_mark_eV": null, "upper_mark_eV": -2.5}, "Np 5f": {"electrons_per_atom": 4.0, "centre_eV": -1.22, "lower_mark_eV": -2.5, "upper_mark_eV": -0.5}, "S 3p": {"electrons_per_atom": 4.8, "centre_eV": -2.79, "lower_mark_eV": -3.9, "upper_mark_eV": -1.9}}, "states_at_the_fermi_level_per_eV_per_atom": 0.27, "mean_states_per_eV_per_atom_in_ranges_from_the_fermi_level": {"−1.5 to 0 eV": 0.44, "−0.3 to 0 eV": 0.22, "0 to 0.3 eV": 0.23, "0 to 1.5 eV": 0.56}, "shares_at_the_fermi_level_percent": {"Np 5f": 86, "S 3p": 6, "Np 6d": 5, "the rest": 2}, "states_at_the_fermi_level_per_eV_per_atom_of_its_element": {"Ca 3d": 0.017, "Np 6d": 0.066, "Np 5f": 1.16, "S 3p": 0.03}}, "ground_state": {"method": "r²SCAN+rVV10", "program": "our DFT code", "energy_above_hull_meV_per_atom": 15, "magnetic_order": "ferromagnetic", "kind_of_order_is_decided_in_this_method": false}, "notes_on_the_results": {"notes": ["Part of Np 6d lies far down, among the s bands, which pull its lower mark down to −12.6 eV, and can pull its centre too, which comes out at −4.77 eV, so neither is given as a value.", "Within 1.5 eV of the Fermi level the density of states, per eV and atom and averaged over about 0.1 eV, is highest (1.29) at −1.10 eV. It stays above half of that from −1.23 to −0.68 eV. Unaveraged, it is under 0.002, as in a gap or a very light band, from about −0.52 to −0.18 eV.", "The remaining notes are on the crystal's structure and ground state.", "The magnetic order is undecided, since the lowest states are too close to rank with confidence.", "The ground state's Fermi level lies about 0.2 eV above a gap of about 0.4 eV, with 1 electron between them for every 15 atoms. r²SCAN puts the filled 5f levels of neptunium too high and the empty ones too low, which can close a gap, and then makes its magnetic order unreliable."]}, "run_times": {"this_property": ["Our DFT code, r²SCAN+rVV10 single point with density of states, 2 runs (15 atoms, 6×6×6 k-mesh, 10×10×10 k-mesh for the density of states, spin-polarised): 3.6 to 4.0 min each on 16 vCPUs (Intel Xeon).", "Of these, the runs added for the analysis of the shells (methods run: r²SCAN+rVV10) used 57 vCPU-minutes.", "Of these, the runs added for the analysis of the Fermi level (methods run: r²SCAN+rVV10) used 63 vCPU-minutes.", "A calculation may also rest on runs that weren't added for it."]}}